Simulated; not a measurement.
{"formula": "ScCo3B", "space_group": "Pm-3m", "property": "plasma frequency and Fermi velocity", "method": {"name": "r²SCAN", "program": "The DFT code and BoltzTraP2 26.3.1", "known_error": "In our tests on 28 metals, its plasma frequencies missed the measured ones by 13% in the median and were mostly too high, most of all in the magnets Fe and FeSn, at 1.7 and 2.6 times the measured."}, "notes": ["BoltzTraP2 interpolated the bands from 175 irreducible k-points. The sums over the Fermi surface are at 300 K, without spin–orbit coupling, averaged over magnetic domains. The plasma frequency is Drude's, unscreened. All electrons are taken to have one mean free path λ, which isn't calculated. Correlations that make electrons heavier are left out.", "These are the figures of the magnetic order that is given, and can change much with that order.", "The remaining notes are on the crystal's structure and ground state.", "r²SCAN puts the magnetic metals Cr, Fe and Co too low in energy beside many of their compounds, so one that has been made can seem unstable, most of all where that element is among its competing phases.", "r²SCAN can give a metal moments that are too large, or that the real one lacks, and can choose the wrong order."], "caution": "The crystal's structure or ground state is in some doubt; see the notes after the results.", "values": {"plasma_frequency_eV": 2.05, "rms_fermi_velocity_1e5_m_per_s": 2.43, "resistivity_times_mean_free_path_1e-16_ohm_m2": 29.9, "spin_polarisation_of_current_percent": -18}, "structure": {"cell": {"a": 3.849}, "sites": [["Sc", "1a", 0, 0, 0], ["Co", "3c", 0, 0.5, 0.5], ["B", "1b", 0.5, 0.5, 0.5]], "relaxed_in": "r²SCAN", "starting_structure": "a calculated one from the Alexandria database"}, "ground_state": {"method": "r²SCAN", "program": "dft", "energy_above_hull_meV_per_atom": 97, "magnetic_order": "ferrimagnetic", "kind_of_order_is_decided_in_this_method": false}, "notes_on_the_results": {"notes": ["The mean plasma frequency is 1.31 eV for the majority spin and 1.58 eV for the minority spin, which add in squares. In these sums the two spins have 0.16 and 0.15 states per eV and atom, with root-mean-square velocities of 2.17 and 2.69 × 10⁵ m/s. With one relaxation time, the current's spin polarisation is 18%, in favour of the minority spin.", "The remaining notes are on the crystal's structure and ground state.", "The magnetic order is undecided, since the lowest states are too close to rank with confidence.", "In its magnetic order, a distortion strains the crystal by up to 0.8%, which is averaged out in the structure that is given."]}, "run_times": {"this_property": ["r²SCAN single point with band energies, 3 runs (10 atoms, 1,024 k-points, spin-polarised): from 18 s (bands at 75 k-points) to 64 s (bands at 320 k-points) on 16 vCPUs (Intel Xeon), summing to 1.8 min.", "BoltzTraP2, band interpolation and Boltzmann transport, 2 runs (10 atoms, 10 bands): 5 s (75 irreducible k-points) and 6 s (175 irreducible k-points) on 4 vCPUs (AMD EPYC).", "Together these used 30 vCPU-minutes."]}}